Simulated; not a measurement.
{"formula": "SnPO3F", "space_group": "P2_1/c", "property": "point defect", "of": {"defect": "interstitial O"}, "method": {"name": "r²SCAN+rVV10 supercell at one k-point, searched from several starting structures in PBEsol, corrected for its size, and set against HSE06's band edges", "program": "VASP 6.6.1, with our DFT code for the band edges and the permittivity, and pydefect 0.10.1 for the correction", "known_error": "This sort of defect wasn't checked systematically, but donors' levels deeper than 0.1 eV were 0.4 eV from measured ones on average, and anion vacancies' 0.6 eV; formation energies were 0.5 eV off for Schottky and Frenkel pairs, nearly all in halides, and a like calculation of neutral oxygen vacancies was 0.8 eV off."}, "notes": ["Charges from 0 to −2 were calculated, in a supercell of 96 atoms whose images lie 10.3 Å apart. There, at one mean-value k-point, away from Γ, VASP relaxed twelve defect structures with PBEsol, and then, with r²SCAN+rVV10, the best at each charge that the defect held. A relaxation stops, often at its first step in the second functional, once it is predicted to gain under 4 meV more in the first or 8 meV in the second, and that gain is counted. One that runs out of steps may have up to 50 meV left. The size correction (after Kumagai and Oba) uses a static permittivity of 7.8 to 8.9 by axis.", "The remaining notes are on the crystal's structure and ground state.", "The gap in r²SCAN+rVV10 is typically 20 to 30% too narrow, by our tests."], "structure": {"cell": {"a": 4.623, "b": 12.443, "c": 6.099, "beta": 98.1}, "sites": [["Sn", "4e", 0.0289, 0.1249, 0.2655], ["P", "4e", 0.4029, 0.6483, 0.8419], ["O", "4e", 0.2132, 0.7302, 0.7071], ["O", "4e", 0.2401, 0.5752, 0.9829], ["O", "4e", 0.3138, 0.1948, 0.5387], ["F", "4e", 0.4998, 0.5718, 0.6614]], "relaxed_in": "r²SCAN+rVV10", "starting_structure": "a calculated one from the Materials Project"}, "values": {"host_band_gap_eV": 4.45, "stable_charges": [0, -2], "further_charges_may_be_stable": true, "transition_levels": [{"charges": "0/-2", "above_valence_band_eV": 3.28, "below_conduction_band_eV": 1.17}], "formation_energy_with_fermi_level_at_valence_band_top_eV": {"0": 1.34, "-1": 4.69, "-2": 7.91}, "formation_energy_with_fermi_level_in_mid_gap_eV": 1.34, "growth_for_these_energies": {"favours_the_defect": "most", "chemical_potentials_from_elements_at_0_K_eV": {"O": -2.87}, "in_equilibrium_with": ["solid SnP₂O₆F₂ from OQMD", "solid SnF₂ from the Materials Project", "solid SnPO₄ (structure by analogy)"]}, "opposite_growth": {"chemical_potentials_from_elements_at_0_K_eV": {"O": -3.3}, "in_equilibrium_with": ["solid SnP₂ (structure by analogy)", "solid SnF₂ from the Materials Project"], "adds_to_formation_energy_eV": 0.43}, "capture_of_a_carrier": {"charge_before": -2, "captures": "hole", "zero_phonon_line_eV": 3.21, "relaxation_energy_eV": 2.0, "mean_phonon_energy_meV": null, "huang_rhys_factor": null, "classical_barrier_to_nonradiative_capture_eV": null, "emission_peak_if_radiative_eV": 1.21, "emission_width_at_300_K_eV": 0.79}}, "ground_state": {"method": "r²SCAN+rVV10", "program": "our DFT code", "energy_above_hull_meV_per_atom": 0, "magnetic_order": "none"}, "notes_on_the_results": {"notes": ["Aligned by the mean electrostatic potential, HSE06's valence-band top lies 0.41 eV below r²SCAN+rVV10's, and its conduction-band bottom 0.37 eV above r²SCAN+rVV10's, whose gap is 3.67 eV with the supercell's settings. These values leave out spin–orbit coupling, which narrows the ground state's gap by 0.02 eV. Unless it is said below, a deep level stays put while those edges move, so its depth changes by that edge's shift.", "The level (0/−2) takes more than one electron at once, but there the charge −1 lies 0.07 eV higher, so near that a negative U isn't shown.", "At a charge of −2, it has 2 Sn at 1.98 Å. At a charge of 0, it has 1 P at 1.55 Å and 1 Sn at 2.09 Å, and one F atom has moved 3.2 Å away from it.", "From its element at 0 K, whatever else that would form, it costs 2.87 eV less.", "At a charge of −2 the defect can capture a hole from the valence-band top, which frees 3.21 eV. The atoms then rearrange, by 35.4 amu^½ Å in mass-weighted distance, and give 2.00 eV to phonons, so the emission peaks at 1.21 eV. Of that relaxation, 0.24 eV is the correction for the cell's size, mostly for the ions' polarisation beyond it. The motion and its forces are only those within the cell. An atom moves by 1.5 Å or more, so that distance is too long if a like site lies nearer. By the forces that set off that motion, the phonons' mean energy is 28 meV, and so the Huang–Rhys factor is 71. That makes the band 0.56 eV wide at half its height in the cold, and 0.79 eV at 300 K. The two states' parabolas cross 0.18 eV up, which is the classical barrier to capture without light. Any error in HSE06's gap passes into these energies. This capture is at the level (−1/−2), 3.21 eV above the valence-band top and 1.24 eV below the conduction-band bottom. That isn't among the levels above, since the state at a charge of −1 misses being stable by 0.07 eV where it comes nearest. In that state, with one unpaired electron and 46% of the atoms' spin on one Sn, it has 1 P at 1.53 Å, and one F atom has moved 3.2 Å away from it. One pair of parabolas doesn't describe so long a move, so the phonons' energy, the Huang–Rhys factor and the barrier can't be trusted. The hole is taken from its band's edge, though by this method it first traps itself in this crystal, by 0.72 eV, which would lower the zero-phonon line by as much. In our tests in GaN, this method's emission peaks were 0.15 to 0.9 eV too low.", "No run was made at a positive charge, since the search stops where PBEsol shows no level of the defect's own for more holes, so such a state isn't ruled out.", "F₂ and O₂ are taken as no richer than at 1000 K and 1 bar, and all else is at 0 K. With the Fermi level less than 0.50 eV below the conduction-band bottom its energy is below zero, so it would form until it had pushed the Fermi level back.", "Each charge's spin was chosen at a k-point that splits degenerate levels, and in PBEsol unless another came close there, so a higher one may be the true one. Only its likeliest places were calculated, so a lower one may have been missed. At a charge of 0 it has pushed one F so far that it may have taken that atom's site, and left that atom as the interstitial. The two may then cost less apart. Only the nearest neighbours are listed, so longer bonds may be left out. HSE06 often makes so wide a gap too narrow, by a few tenths of an eV or, in the widest, by over 2 eV, so levels may lie further from one edge or both than is given, and one just inside the true gap may be missed. The edges' error also passes into the formation energies of charged states, and of those with a shallow or localised carrier."]}, "run_times": {"this_property": ["Our DFT code, r²SCAN single point (24 atoms, 24 k-points): 14 s on 4 vCPUs (AMD EPYC).", "Our DFT code, r²SCAN single point (24 atoms, 112 k-points): 11 s on 16 vCPUs (AMD EPYC).", "Our DFT code, r²SCAN single point with band energies, 3 runs (24 atoms): from 7 s (24 k-points, bands at 24 k-points) to 13 s (56 k-points, bands at 4 k-points) on 16 vCPUs (AMD EPYC), summing to 33 s.", "Our DFT code, HSE06 single point with band energies (24 atoms, 18 k-points, bands at 1 k-point): 2.1 min on 16 vCPUs (AMD EPYC).", "Our DFT code, r²SCAN DFPT Γ-point phonons, permittivity and Born charges with their ground state (24 atoms, 24 k-points, further k-points of its own for the field's response): 65 s on 16 vCPUs (AMD EPYC).", "pydefect, finite-size charge corrections, 8 runs: 2 to 3 s each on 4 vCPUs (AMD EPYC), summing to 22 s.", "Its runs, timed or not, include those on the perfect crystal, and any on an element, but not those behind its hull of competing phases."]}}